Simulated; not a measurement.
{"formula": "Au2AlBi", "space_group": "R-3m", "property": "orbital make-up of the electronic states", "method": {"name": "r²SCAN, with Löwdin's projections of the states", "program": "our DFT code", "known_error": "In our tests on 61 crystals, our DFT code and VASP agreed within 0.05 eV on a centre and 1 point on a share nine times in ten, but another choice of orbitals often changes a share by 10 to 60% of itself, and typically moves a centre by 0.1 eV, or by 0.3 for an early metal's d and 0.7 for a metal's p."}, "notes": ["Our DFT code projects the states on free atoms' orbitals, made orthogonal by Löwdin's method, and our own script averages over energy, so counts and shares are approximate.", "A shell's centre is the mean energy of the middle 80% of its filled states, over all its element's atoms, and its marks are the means around their 10% and 90% points. Its count includes its share of the bonds, so a formally empty shell has one too.", "Energies are from the Fermi level, and states are counted down to −12 eV, or −17 for Al 3p, Bi 6s and Bi 6p. A shell may have gaps between its marks, so its centre is a mean and needn't be a level. Weight in a distant band can pull a mark far out, and the centre too.", "Densities of states are of both spins, and are converged to about 5%, except beside narrow peaks and in dips. Those at the Fermi level are averaged over about 0.1 eV, so beside a steep edge they take in its tail.", "The rest of the states lies in shells that aren't named, such as most elements' outer s, or in no orbital, as between the atoms. Most metals' empty p shells aren't projected on, so their neighbours' counts and shares take in part of that weight.", "These states are calculated without spin–orbit coupling, which would split Au 5d and Bi 6p."], "values": {"filled_shells": {"Au 5d": {"electrons_per_atom": 9.6, "centre_eV": -5.2, "lower_mark_eV": -6.5, "upper_mark_eV": -3.8}, "Al 3p": {"electrons_per_atom": 2.2, "centre_eV": -4.23, "lower_mark_eV": null, "upper_mark_eV": -0.6}, "Bi 6s": {"electrons_per_atom": 1.9, "centre_eV": -10.85, "lower_mark_eV": -12.1, "upper_mark_eV": -4.3}, "Bi 6p": {"electrons_per_atom": 3.1, "centre_eV": -3.13, "lower_mark_eV": -6.6, "upper_mark_eV": -0.5}}, "states_at_the_fermi_level_per_eV_per_atom": 0.36, "mean_states_per_eV_per_atom_in_ranges_from_the_fermi_level": {"−1.5 to 0 eV": 0.36, "−0.3 to 0 eV": 0.37, "0 to 0.3 eV": 0.35, "0 to 1.5 eV": 0.38}, "shares_at_the_fermi_level_percent": {"Bi 6p": 39, "Al 3p": 24, "Au 5d": 10, "Bi 6s": 2, "the rest": 25}, "states_at_the_fermi_level_per_eV_per_atom_of_its_element": {"Au 5d": 0.075, "Al 3p": 0.34, "Bi 6s": 0.023, "Bi 6p": 0.56}}, "structure": {"cell": {"a": 4.247, "c": 16.448}, "sites": [["Au", "6c", 0, 0, 0.2798], ["Al", "3a", 0, 0, 0], ["Bi", "3b", 0, 0, 0.5]], "relaxed_in": "r²SCAN", "starting_structure": "a calculated one from the Alexandria database"}, "ground_state": {"method": "r²SCAN", "program": "our DFT code", "energy_above_hull_meV_per_atom": 107, "magnetic_order": "none"}, "notes_on_the_results": {"notes": ["Part of Al 3p lies far down, among the s bands, which pull its lower mark down to −8.7 eV, so that isn't given as a value.", "Within 1.5 eV of the Fermi level the density of states, per eV and atom and averaged over about 0.1 eV, is highest (0.43) at +0.70 eV. Within 1.5 eV of the Fermi level it is lowest (0.31) at −1.20 eV."]}, "run_times": {"this_property": ["Our DFT code, r²SCAN single point with density of states (4 atoms, 10×10×10 k-mesh, 18×18×18 k-mesh for the density of states): 10 s on 16 vCPUs (AMD EPYC)."]}}